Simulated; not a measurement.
{"formula": "MgCd3Te4", "space_group": "P-43m", "property": "dielectric response", "method": {"name": "r²SCAN perturbation theory for the field, and r²SCAN+rVV10 finite displacements for the vibrations, at 0 K", "program": "dft", "known_error": "In our tests against measurements, in r²SCAN, electronic permittivities of main-group and closed-shell compounds were typically 4% too high (65 crystals), and static ones under 20 were 4% off (85, mostly measured at room temperature)."}, "notes": ["The indices and the reflectance, at normal incidence, hold well below the gap and above the vibrations, and the polarisability is by Clausius and Mossotti's relation.", "Tensors have x along a and y in the plane of a and b, and a Born tensor is that of the atom at its site's listed position, with a row for each direction of the field.", "The listed frequencies are harmonic, at Γ and transverse, with each degenerate set given once. Stability away from Γ wasn't calculated.", "The static permittivity is for a cell that keeps its shape, so it leaves out any part from a piezoelectric strain.", "The values leave out spin–orbit coupling.", "The remaining notes are on the crystal's structure and ground state.", "The gap in r²SCAN+rVV10 is typically 20 to 30% too narrow, by our tests.", "With spin–orbit coupling a gap in r²SCAN+rVV10 is usually too narrow, so it needn't be nearer the real one than the gap without."], "values": {"static_permittivity": 9.48, "electronic_permittivity": 6.69, "ionic_permittivity": 2.79, "refractive_index": 2.59, "principal_refractive_indices": [2.587, 2.587, 2.587], "birefringence": 0.0, "reflectance_below_the_gap": 0.196, "electronic_polarisability_Å3_per_formula_unit": 42.9, "static_permittivity_tensor": [[9.48, 0, 0], [0, 9.48, 0], [0, 0, 9.48]], "electronic_permittivity_tensor": [[6.69, 0, 0], [0, 6.69, 0], [0, 0, 6.69]], "born_charges_e": [{"site": "Mg", "mean": 1.9}, {"site": "Cd", "mean": 2.19, "tensor": [[2.3, 0, 0], [0, 2.14, 0], [0, 0, 2.14]]}, {"site": "Te", "mean": -2.12, "tensor": [[-2.12, 0.05, 0.05], [0.05, -2.12, 0.05], [0.05, 0.05, -2.12]]}], "infrared_active_frequencies_cm-1": [42, 136, 142, 252], "permittivity_that_each_adds": [0.14, 0.62, 1.5, 0.52], "other_optical_frequencies_cm-1": [33, 127, 129, 148], "highest_polar_longitudinal_frequency_cm-1": 263}, "structure": {"cell": {"a": 6.496}, "sites": [["Mg", "1a", 0, 0, 0], ["Cd", "3c", 0, 0.5, 0.5], ["Te", "4e", 0.2472, 0.2472, 0.2472]], "relaxed_in": "r²SCAN+rVV10", "starting_structure": "an ordered model of a disordered alloy, made by putting other elements into a structure from the Materials Project or the Crystallography Open Database and relaxing it with the learned potential PET-OMat"}, "ground_state": {"method": "r²SCAN+rVV10", "program": "dft", "energy_above_hull_meV_per_atom": 2, "magnetic_order": "none"}, "notes_on_the_results": {"notes": ["Of the 2.79 that the ions add to the mean permittivity, 1.50 comes from the vibration at 142 cm⁻¹ (kinetic energy 54% Te and 46% Cd), 0.62 from that at 136 cm⁻¹ (79% Cd and 21% Te) and 0.52 from that at 252 cm⁻¹ (88% Mg and 11% Te). The lowest vibration that adds 0.1 or more is at 42 cm⁻¹ (56% Te and 36% Cd), and adds 0.14. The polar vibrations' mean frequency, weighted by what each adds and taken over inverse squares, is 119 cm⁻¹.", "The lowest optical vibration's kinetic energy is 60% Cd and 40% Te, and the highest one's 88% Mg and 11% Te."]}, "run_times": {"this_property": ["r²SCAN+rVV10 finite-difference Γ-point phonons with their ground state (8 atoms, 54 k-points): 17 s on 16 vCPUs (AMD EPYC).", "r²SCAN DFPT permittivity and Born charges with their ground state (8 atoms, 54 k-points, 54-point k-mesh for the density and further k-points of its own for the field's response): 72 s on 4 vCPUs (AMD EPYC).", "Together these used 9.3 vCPU-minutes."]}}